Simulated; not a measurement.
{"guest": "F", "face": "Rh(211)", "about": "F in place of Rh, from the face inwards. That bears on whether it gathers at the face of a growing film of Rh, or is buried in it. The face was cut from the crystal with a = 3.81 Å. It has (111) terraces three atoms wide, between (100) steps. In r²SCAN+rVV10 a thinner clean slab has a lower magnetic state, which isn't used.", "method": "Plane-wave PAW DFT in VASP 6.6.1, with its usual datasets at 450 eV. rev-vdW-DF2 made the structures, from the proposals of the learned potential PET-MAD. RPBE, BEEF-vdW and r²SCAN+rVV10 are single points on those, with all lengths scaled to each one's own lattice. The face is an ideal one, in a small cell with no other defect, and energies are electronic unless they say otherwise. The slab is Rh56, 10.0 Å thick with its lowest 16 atoms held, in a cell of 0.71 nm² by 23.6 Å. Its k-mesh is 3×3 for structures and 4×4 shifted for energies, which are extrapolated from a Gaussian smearing of 0.2 eV, and have a dipole correction. The slab's runs have no spin, and each state was tested for a magnet from one start in rev-vdW-DF2. Against rev-vdW-DF2's, lengths are +1.2% in RPBE, +1.2% in BEEF-vdW, -0.3% in r²SCAN+rVV10. The guest is counted from HF less ½ H2, in the gas, and the atom that it replaces from solid Rh.", "search": "One Rh atom was replaced in each of 4 of its planes. At each site, PET-MAD relaxed 32 starts up to 1.5 Å off the site, and DFT the lowest one or two that stayed within 2.4 Å of it and left the other atoms on theirs. Any structure in which whole planes of the film had slid was set aside, even if lower, since these values are for the unfaulted film. The guest may be lower between the atoms, on top of the face, or where a neighbour has filled the site, none of which is sought here, and nor is any barrier.", "known_errors": ["Our check against measurements, mostly quoted ones, had only lone atoms in pure metals, with no halogen and only two on a lattice site. It added the interstitials' zero-point energies. For the deepest H's energy against the enthalpy of solution in the bulk, in 14 cases (H), rev-vdW-DF2 was off by a mean 0.11 eV (24% of their mean size), and by 21% in the changes between them, which met our mark. The first figure is 42% in RPBE, 52% in BEEF-vdW and 23% in r²SCAN+rVV10. For the face's state against the deepest, beside the enthalpy of segregation, in 15 cases (C, S, Si and H), rev-vdW-DF2 was off by a mean 0.29 eV (23% of their mean size), and by 56% in the changes between them, which missed our mark. The first figure is 25% in RPBE, 25% in BEEF-vdW and 30% in r²SCAN+rVV10. Those on a lattice site were off by 0.70 eV (50%) and 0.75 eV (79%), against measurements that we had marked beforehand as weak.", "In random samples, the differences between a case's states and tops moved by a mean 0.01 eV (1% of their mean size) and at most 0.10 eV, in 174 cases, with two more k-points each way in rev-vdW-DF2. Lone atoms' formation energies then moved by a mean 0.01 eV (1% of their mean size) and at most 0.14 eV, in 171 cases. The Bader charges' grid wasn't tested.", "Our DFT code, a second code with its own datasets, differed on the energies between states and tops by a mean 0.02 eV (1% of their mean size) and at most 0.14 eV, in 122 cases, and in r²SCAN+rVV10 by a mean 0.02 eV (1% of their mean size) and at most 0.15 eV, in 122 cases. It didn't repeat the formation energies.", "On lattice sites, a larger slab moved those differences in rev-vdW-DF2 by a mean 0.11 eV (13% of their mean size) and at most 0.53 eV, in 18 cases, and the formation energies by a mean 0.09 eV (5% of their mean size) and at most 0.59 eV, in 20 cases.", "Between the atoms, a larger slab moved those differences in rev-vdW-DF2 by a mean 0.08 eV (4% of their mean size) and at most 0.37 eV, in 9 cases, and the formation energies by a mean 0.05 eV (4% of their mean size) and at most 0.20 eV, in 9 cases.", "With three times the starts, on the same potential, 1 of 119 states and 1 of 15 tops were new or over 0.05 eV lower."], "sites": [{"site_under_the_outermost_atoms_Å": 0.0, "the_guest_lies": "beside or over the vacancy, rather than in it", "formation_energy_eV": {"rev-vdW-DF2": -0.02, "RPBE": 0.19, "BEEF-vdW": -0.02, "r²SCAN+rVV10": -0.2, "range": "0.39 eV, 363% of their mean size", "signs": "differ"}, "energy_over_that_at_4.5_Å_eV": {"rev-vdW-DF2": -3.69, "RPBE": -3.68, "BEEF-vdW": -3.52, "r²SCAN+rVV10": -3.74, "range": "0.22 eV, 6% of their mean size", "signs": "agree"}, "in_rev-vdW-DF2": {"move_off_the_site_Å": 2.14, "height_over_the_clean_face's_outermost_atoms_Å": 0.89, "nearest_neighbours_Å": {"Rh": [2.11, 2.11]}, "bader_charge_e": -0.61, "largest_move_of_a_film_atom_Å": 0.11, "it_and_its_neighbours_Å": "F 0.00 0.00 0.89; Rh 0.72 1.19 -0.70; Rh -1.02 -0.94 -0.70"}}, {"site_under_the_outermost_atoms_Å": 0.7, "the_guest_lies": "beside or over the vacancy, rather than in it", "formation_energy_eV": {"rev-vdW-DF2": 1.28, "RPBE": 1.45, "BEEF-vdW": 1.15, "r²SCAN+rVV10": 1.14, "range": "0.31 eV, 25% of their mean size", "signs": "agree"}, "energy_over_that_at_4.5_Å_eV": {"rev-vdW-DF2": -2.39, "RPBE": -2.42, "BEEF-vdW": -2.35, "r²SCAN+rVV10": -2.4, "range": "0.07 eV, 3% of their mean size", "signs": "agree"}, "in_rev-vdW-DF2": {"move_off_the_site_Å": 1.91, "height_over_the_clean_face's_outermost_atoms_Å": 0.15, "nearest_neighbours_Å": {"Rh": [2.14, 2.14]}, "bader_charge_e": -0.62, "largest_move_of_a_film_atom_Å": 0.1, "it_and_its_neighbours_Å": "F 0.00 0.00 0.15; Rh -1.24 -0.79 -1.41; Rh 0.52 1.37 -1.41"}}, {"site_under_the_outermost_atoms_Å": 2.2, "the_guest_lies": "in the site", "formation_energy_eV": {"rev-vdW-DF2": 3.32, "RPBE": 3.59, "BEEF-vdW": 3.19, "r²SCAN+rVV10": 3.18, "range": "0.41 eV, 12% of their mean size", "signs": "agree"}, "energy_over_that_at_4.5_Å_eV": {"rev-vdW-DF2": -0.35, "RPBE": -0.28, "BEEF-vdW": -0.3, "r²SCAN+rVV10": -0.36, "range": "0.08 eV, 25% of their mean size", "signs": "agree"}, "in_rev-vdW-DF2": {"move_off_the_site_Å": 0.56, "height_over_the_clean_face's_outermost_atoms_Å": -2.76, "nearest_neighbours_Å": {"Rh": [2.28, 2.3, 2.3, 2.77, 2.77, 2.78, 2.78]}, "bader_charge_e": -0.66, "largest_move_of_a_film_atom_Å": 0.11, "it_and_its_neighbours_Å": "F 0.00 0.00 -2.76; Rh 1.59 -1.30 -3.75; Rh 0.74 1.21 -4.58; Rh -1.04 -0.96 -4.58; Rh -1.01 2.57 -3.00; Rh -2.72 0.47 -2.99; Rh 1.58 2.23 -2.24; Rh -1.86 -1.99 -2.24"}}, {"site_under_the_outermost_atoms_Å": 4.5, "the_guest_lies": "in the site", "formation_energy_eV": {"rev-vdW-DF2": 3.67, "RPBE": 3.87, "BEEF-vdW": 3.5, "r²SCAN+rVV10": 3.54, "range": "0.37 eV, 10% of their mean size", "signs": "agree"}, "in_rev-vdW-DF2": {"move_off_the_site_Å": 0.55, "height_over_the_clean_face's_outermost_atoms_Å": -4.0, "nearest_neighbours_Å": {"Rh": [2.24, 2.25, 2.47, 2.64, 2.64]}, "bader_charge_e": -0.65, "largest_move_of_a_film_atom_Å": 0.07, "it_and_its_neighbours_Å": "F 0.00 0.00 -4.00; Rh -0.85 -1.10 -2.23; Rh 0.91 1.05 -2.23; Rh -1.74 1.42 -2.99; Rh 0.88 -2.48 -3.77; Rh 2.60 -0.36 -3.77"}}], "doubts": ["Some of these results are doubtful; see the notes after them."], "notes_on_the_results": {"doubts": ["The state at 0.7 Å isn't the lowest that was found. A structure with the guest over 2.4 Å from the site lies 0.74 eV lower, in rev-vdW-DF2 on the structures' mesh, and such structures weren't sought for themselves."]}, "run_times": ["rev-vdW-DF2 single points on a crystal at several volumes in VASP (1 atoms): 361 s on 16 vCPUs (AMD EPYC).", "RPBE single points on a crystal at several volumes in VASP (1 atoms): 28 s on 16 vCPUs (Intel Xeon).", "BEEF-vdW single points on a crystal at several volumes in VASP (1 atoms): 242 s on 16 vCPUs (Intel Xeon).", "r²SCAN+rVV10 single points on a crystal at several volumes in VASP (1 atoms): 82 s on 16 vCPUs (AMD EPYC).", "a search with the learned potential PET-MAD, 5 runs (56 atoms): 59 to 78 s each on 16 vCPUs (AMD EPYC, Intel Xeon).", "rev-vdW-DF2 relaxation of a slab in VASP, with the learned potential PET-MAD choosing the steps, 11 runs (56 atoms): 1,282 to 2,123 s each on 16 vCPUs (AMD EPYC).", "rev-vdW-DF2 single point on a slab in VASP, with Bader's charges by critic2, 7 runs (56 atoms): 820 to 2,755 s each on 16 vCPUs (AMD EPYC).", "RPBE, BEEF-vdW and r²SCAN+rVV10 single points on a slab in VASP, 5 runs (56 atoms): 3,254 to 6,008 s each on 16 vCPUs (AMD EPYC, Intel Xeon).", "rev-vdW-DF2 test for spin in VASP, 5 runs (56 atoms): 3,213 to 24,161 s each on 16 vCPUs (AMD EPYC, Intel Xeon).", "rev-vdW-DF2 relaxation of a molecule, and its single points in four functionals, in VASP, 2 runs (2 atoms): 132 to 278 s each on 16 vCPUs (AMD EPYC, Intel Xeon)."]}